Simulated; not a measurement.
{"material": "amorphous Zr₄₂Ta₃₄La₂₄ oxide", "family": "amorphous high-κ oxides", "design": {"base": "Zr", "second": "La", "second_percent": 24, "third": "Ta", "third_percent": 34, "fourth": null, "fourth_percent": 0, "nitrogen": 0}, "nominal_atomic_percent": {"La": 7.87, "O": 67.21, "Ta": 11.15, "Zr": 13.77}, "method": "One cell of this glass, which learned potentials quenched from the melt and DFT then relaxed. One cell's values scatter about the glass's. Springs kept the hot anions from pairing. So fast a quench leaves more disorder than a real glass has, and the composition may really crystallise or unmix. VASP then calculated the cells in r²SCAN+rVV10 at one k-point, without spin. A cell counts as relaxed if no force is over 0.15 eV/Å. A learned potential proposes how the ions follow a strain or a field, and directions in which it slides are pinned. That can leave one cell's modulus a fifth too high. The moduli are Voigt's averages, an upper bound. Neighbours are counted within 1.32 times the cation's usual distance to its three nearest anions, and their means are over the cations. The mean bond length averages each kind of bond's median. The formation energy is from the elements' crystals and molecules, whose runs had their own cutoff and k-meshes, with no correction. The electrons' responses are plain r²SCAN's. The spectrum is of independent electrons on a finer mesh, with the empty bands raised by HSE06's shift. Tauc's line is fitted where α is 30,000 to 200,000 per cm, and no gap is given where it ends well below the cells' lowest transitions. The index is at 633 nm, from ε∞ in a finite field, with that spectrum's dispersion.", "check_against_measurements": {"summary": "Against measurements on dense films and bulk glasses of oxides and oxynitrides, this method's mean error, and its root-mean-square error in a change, were: density 1% low and 5% (45 cases); Young's modulus 18% low and 21% (29 cases); index 1% high and 3% (34 cases); dielectric constant κ 3% low and 37% (76 cases); Tauc gap 13% low and 23% (31 cases, and 1 with no value). Over amorphous materials of all sorts, they were 1% high and 2% for 50 bond lengths, and 1% high and 13% for 53 coordination numbers. No formation energy or thermal conductivity was compared.", "properties": {"density": {"bar": "met", "least_change_taken_as_resolved": "12%"}, "Young's modulus": {"bar": "missed, with an error in a change of 21% (23% among films), against a bar of 11% and 64% for predicting no change", "least_change_taken_as_resolved": "26%"}, "refractive index": {"bar": "missed, with an error in a change of 4.1% among films, against a bar of 3.5% and 19% for predicting no change", "least_change_taken_as_resolved": "7%"}, "dielectric constant κ": {"bar": "missed, with an error in a change of 37% (45% among films), against a bar of 15% and 90% for predicting no change", "least_change_taken_as_resolved": "57%"}, "Tauc gap": {"bar": "missed, with an error in a change of 23%, against a bar of 9% and 39% for predicting no change", "least_change_taken_as_resolved": "26%"}, "mean bond length": {"bar": "missed, with an error in a change of 2.7% among films, against a bar of 2% and 22% for predicting no change", "least_change_taken_as_resolved": "4%"}, "mean coordination number": {"bar": "missed, with an error in a change of 13% (15% among films), against a bar of 10% and 69% for predicting no change", "least_change_taken_as_resolved": "17%"}}}, "known_limit": "In the comparison with measurements, five of nine films with much La or Zr had a calculated κ of 1.6 to 1.8 times the measured one, though two of LaLuO₃ had a third too little. So a rise in κ that comes from adding either may not be real.", "atoms_in_the_cell": {"La": 8, "O": 65, "Ta": 10, "Zr": 14}, "density_g_per_cm3": 6.503, "youngs_modulus_gpa": 106.922, "mean_coordination": 6.375, "mean_bond_length_angstrom": 2.204, "formation_energy_ev_per_atom": -3.516, "bulk_modulus_gpa": 97.635, "shear_modulus_gpa": 40.578, "failures": [], "structure_from_the_learned_potential": {"cubic_cell_side_angstrom": 11.027, "positions_angstrom": {"La": [[1.377, 4.951, 5.849], [3.941, 5.919, 2.977], [8.461, 7.503, 10.035], [5.544, 3.031, 7.468], [8.434, 1.129, 9.474], [3.869, 5.027, 10.21], [10.364, 5.793, 2.262], [0.508, 9.272, 8.056]], "O": [[4.38, 2.831, 9.539], [10.032, 2.353, 7.606], [0.207, 9.607, 1.253], [10.661, 1.653, 10.176], [9.803, 10.549, 6.66], [7.104, 10.996, 7.64], [8.935, 4.969, 6.032], [1.528, 0.819, 5.142], [6.214, 5.934, 5.732], [3.727, 1.621, 3.264], [6.729, 8.487, 8.098], [10.936, 7.641, 10.132], [10.982, 2.921, 4.753], [1.045, 8.594, 5.752], [1.236, 6.99, 1.732], [4.83, 8.271, 6.36], [1.269, 6.756, 7.705], [4.455, 9.981, 9.5], [8.751, 3.75, 3.028], [4.338, 6.629, 0.885], [4.324, 0.891, 7.922], [8.159, 5.576, 1.024], [5.502, 7.663, 3.315], [4.1, 2.086, 5.688], [9.146, 7.893, 1.374], [7.939, 2.432, 0.554], [3.228, 3.906, 1.407], [9.262, 1.088, 4.428], [3.398, 9.421, 3.978], [2.229, 2.845, 7.256], [4.426, 0.506, 0.759], [2.257, 1.42, 10.146], [0.157, 4.476, 7.879], [4.843, 7.15, 9.19], [2.263, 7.023, 10.173], [9.749, 5.524, 9.542], [9.118, 9.672, 9.091], [5.592, 10.848, 2.929], [3.058, 10.053, 6.842], [5.58, 10.874, 5.529], [6.634, 3.017, 5.219], [7.354, 5.901, 8.249], [1.916, 0.939, 1.86], [0.015, 6.207, 4.452], [6.333, 5.163, 2.872], [8.07, 10.726, 0.825], [2.596, 4.06, 3.99], [0.467, 3.301, 2.212], [3.089, 9.142, 1.029], [1.5, 4.373, 9.955], [6.317, 2.394, 2.518], [7.647, 3.107, 8.441], [1.045, 0.709, 7.694], [5.861, 4.291, 0.188], [6.163, 1.017, 10.146], [10.115, 9.116, 3.924], [1.336, 9.929, 10.127], [4.632, 5.148, 7.737], [9.582, 7.911, 7.172], [10.234, 0.872, 1.949], [6.564, 8.172, 0.394], [2.978, 6.69, 5.087], [7.566, 9.118, 2.982], [8.482, 6.56, 3.778], [7.718, 8.799, 5.575]], "Ta": [[2.34, 2.881, 2.579], [9.998, 2.325, 3.209], [1.395, 8.266, 0.374], [8.311, 9.51, 7.305], [2.697, 1.064, 6.559], [2.862, 8.506, 5.511], [5.803, 6.629, 7.483], [0.643, 5.961, 9.252], [4.154, 1.023, 9.909], [7.134, 3.957, 1.38]], "Zr": [[5.207, 9.995, 7.566], [6.539, 0.857, 1.126], [9.388, 9.793, 2.197], [0.709, 0.432, 0.311], [7.476, 4.82, 4.666], [7.218, 7.209, 2.176], [6.124, 9.249, 4.344], [3.499, 10.749, 2.381], [10.635, 1.245, 6.014], [9.01, 4.433, 7.92], [9.792, 7.644, 5.112], [5.505, 1.565, 4.311], [4.694, 8.251, 10.8], [0.848, 2.633, 8.796]]}}, "structure_relaxed_by_dft": {"cubic_cell_side_angstrom": 11.018, "positions_angstrom": {"La": [[1.384, 4.94, 5.84], [3.921, 5.921, 2.986], [8.475, 7.499, 10.016], [5.546, 3.022, 7.484], [8.417, 1.107, 9.499], [3.878, 5.029, 10.21], [10.356, 5.792, 2.263], [0.503, 9.274, 8.059]], "O": [[4.322, 2.832, 9.515], [10.052, 2.369, 7.575], [0.188, 9.585, 1.201], [10.651, 1.636, 10.15], [9.801, 10.532, 6.616], [7.085, 10.98, 7.653], [8.937, 4.951, 6.025], [1.54, 0.748, 5.137], [6.217, 5.944, 5.731], [3.713, 1.636, 3.264], [6.736, 8.464, 8.062], [10.944, 7.645, 10.113], [0.011, 2.87, 4.688], [0.992, 8.585, 5.724], [1.263, 6.989, 1.763], [4.786, 8.231, 6.39], [1.305, 6.789, 7.686], [4.506, 9.99, 9.518], [8.741, 3.774, 3.039], [4.352, 6.631, 0.897], [4.294, 0.873, 7.926], [8.169, 5.574, 1.026], [5.513, 7.637, 3.342], [4.087, 2.093, 5.701], [9.142, 7.881, 1.366], [7.978, 2.414, 0.625], [3.236, 3.902, 1.392], [9.214, 1.123, 4.416], [3.389, 9.385, 3.991], [2.196, 2.833, 7.227], [4.404, 0.487, 0.776], [2.244, 1.423, 10.16], [0.168, 4.495, 7.869], [4.839, 7.17, 9.19], [2.257, 6.981, 10.182], [9.757, 5.523, 9.544], [9.136, 9.692, 9.072], [5.569, 10.852, 2.944], [3.034, 10.009, 6.87], [5.529, 10.849, 5.546], [6.603, 3.044, 5.219], [7.361, 5.887, 8.24], [1.892, 0.935, 1.875], [0.016, 6.186, 4.456], [6.329, 5.167, 2.856], [8.038, 10.716, 0.792], [2.589, 4.068, 3.976], [0.449, 3.32, 2.162], [3.09, 9.13, 1.053], [1.515, 4.37, 9.936], [6.272, 2.416, 2.519], [7.658, 3.077, 8.422], [1.045, 0.708, 7.691], [5.901, 4.274, 0.131], [6.139, 1.101, 10.173], [10.111, 9.116, 3.884], [1.403, 9.904, 10.109], [4.619, 5.136, 7.749], [9.563, 7.897, 7.187], [10.235, 0.848, 1.937], [6.578, 8.142, 0.391], [2.955, 6.674, 5.082], [7.545, 9.141, 2.952], [8.489, 6.578, 3.78], [7.727, 8.823, 5.55]], "Ta": [[2.323, 2.883, 2.562], [9.975, 2.322, 3.168], [1.406, 8.256, 0.386], [8.305, 9.507, 7.286], [2.694, 1.039, 6.567], [2.828, 8.488, 5.527], [5.791, 6.621, 7.485], [0.665, 5.971, 9.227], [4.145, 1.019, 9.919], [7.132, 3.957, 1.382]], "Zr": [[5.197, 9.972, 7.566], [6.512, 0.855, 1.153], [9.372, 9.792, 2.17], [0.717, 0.427, 0.294], [7.478, 4.832, 4.66], [7.22, 7.205, 2.172], [6.118, 9.242, 4.33], [3.469, 10.743, 2.409], [10.635, 1.238, 5.99], [9.01, 4.427, 7.919], [9.834, 7.665, 5.116], [5.484, 1.581, 4.33], [4.705, 8.259, 10.812], [0.852, 2.643, 8.792]]}}, "run_times": ["melt and quench on the learned potential PET-MAD-S 1.6 (with VASP's single points, to correct its pressure), 6 runs (97 to 104 atoms): 7,398 to 8,579 s each on 4 vCPUs (AMD EPYC).", "r²SCAN+rVV10 relaxation in VASP, 6 runs (97 to 104 atoms): 516 to 4,417 s each on 16 vCPUs (AMD EPYC, Intel Xeon).", "r²SCAN response to a field in VASP, 4 runs (97 to 104 atoms): 2,775 to 4,566 s each on 16 vCPUs (AMD EPYC).", "r²SCAN+rVV10 force constants in VASP, 4 runs (97 to 104 atoms): 819 to 2,393 s each on 16 vCPUs (AMD EPYC).", "r²SCAN+rVV10 elastic constants in VASP, 6 runs (97 to 104 atoms): 1,189 to 4,256 s each on 16 vCPUs (AMD EPYC, Intel Xeon).", "HSE06 levels in VASP, 4 runs (97 to 104 atoms): 503 to 779 s each on 16 vCPUs (AMD EPYC).", "r²SCAN optical spectrum in VASP, 4 runs (97 to 104 atoms): 961 to 1,886 s each on 16 vCPUs (AMD EPYC)."]}